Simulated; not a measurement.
{"formula": "CaMg5P4", "space_group": "P-3m1", "property": "band gap under pressure", "method": {"name": "r²SCAN, from cells of slightly less and more volume with the shape and atoms relaxed, at 0 K", "program": "dft", "known_error": "In our tests of r²SCAN on nine mostly stiff crystals without moments, the gap's dE/d ln V was on average 1.0 eV from the measured one and its dE/dP 7 meV per GPa, though a soft crystal's error per GPa can be many times that."}, "notes": ["The remaining notes are on the crystal's structure and ground state.", "The gap in r²SCAN is typically 20 to 30% too narrow, by our tests."], "caution": "Some of these results are doubtful; see the notes after them.", "structure": {"cell": {"a": 4.188, "c": 13.488}, "sites": [["Ca", "1a", 0, 0, 0], ["Mg", "1b", 0, 0, 0.5], ["Mg", "2d", "1/3", "2/3", 0.1894], ["Mg", "2d", "1/3", "2/3", 0.6709], ["P", "2d", "1/3", "2/3", 0.3864], ["P", "2d", "1/3", "2/3", 0.8684]], "relaxed_in": "r²SCAN", "starting_structure": "a calculated one, made by putting other elements into a structure from the Materials Project or the Crystallography Open Database and relaxing it with the learned potential PET-OMat"}, "values": {"gap_slope_with_pressure_meV_per_GPa": -26.5, "gap_slope_with_log_volume_eV": 1.67, "least_direct_gap_slope_with_log_volume_eV": null, "hydrostatic_bulk_modulus_GPa": 63.0}, "ground_state": {"method": "r²SCAN", "program": "dft", "energy_above_hull_meV_per_atom": 21, "band_gap_eV": 1.67, "magnetic_order": "none"}, "notes_on_the_results": {"notes": ["With 2% less and more volume (steps of 0.02 in ln V), and the shape and atoms relaxed, the pressure changes by +1.31 and −1.21 GPa, which is a bulk modulus of 63.0 GPa. Each 1% of volume changes a by 0.29% and c by 0.41%.", "The r²SCAN gap changes by −35 meV when squeezed and by +32 meV when stretched, so dE/d ln V is 1.67 eV and dE/dP is −26.5 meV per GPa.", "The least direct gap changes by −6 meV when squeezed and by −68 meV when stretched. Those make no single slope. The squeezed side alone gives a dE/d ln V of 0.31 eV and the stretched side −3.40, and neither counts as a result."]}, "run_times": {"this_property": ["r²SCAN relaxation in a fixed cell, 5 runs (10 atoms, 225 k-points): from 6 s (2 steps) to 10 s (4 steps) on 16 vCPUs (AMD EPYC), summing to 37 s.", "r²SCAN single point with band energies, 3 runs (10 atoms, 72 k-points, bands at 35 k-points): 8 to 9 s each on 4 vCPUs (AMD EPYC), summing to 26 s.", "Together these used 12 vCPU-minutes."]}}